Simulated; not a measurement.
{"formula": "Cu3VTe3S", "space_group": "R3m", "property": "point defect", "of": {"defect": "S vacancy"}, "method": {"name": "DD-RSH-CAM supercell at one k-point, with the atoms held where r²SCAN left them after a search in PBEsol, and corrected for its size", "program": "VASP 6.6.1, with our DFT code for the band gap and the permittivities, and pydefect 0.10.1 for the correction", "known_error": "Seven anion vacancies' levels were 0.2 eV from measured ones on average."}, "notes": ["Charges from +2 to 0 were calculated, in a supercell of 48 atoms whose images lie 9.9 Å apart. There, at one mean-value k-point, away from Γ, VASP relaxed seven defect structures with PBEsol, and then, with r²SCAN, the best at each charge that the defect held. A relaxation stops, often at its first step in the second functional, once it is predicted to gain under 4 meV more in the first or 8 meV in the second, and that gain is counted. One that runs out of steps may have up to 50 meV left. The size correction (after Kumagai and Oba) uses a static permittivity of 9.6 to 10.3 by axis.", "The remaining notes are on the crystal's structure and ground state.", "r²SCAN puts Cu's and Ag's filled d levels too high, so such a compound's gap is typically 0.6 to 1.1 eV too narrow, and can close."], "caution": "Some of these results are doubtful; see the notes after them.", "values": {"host_band_gap_eV": 1.12, "stable_charges": null, "transition_levels": [{"charges": "+1/0", "above_valence_band_eV": null, "below_conduction_band_eV": null}]}, "structure": {"cell": {"a": 8.055, "c": 10.308}, "sites": [["Cu", "9b", 0.1599, 0.8401, 0], ["V", "3a", 0, 0, 0.1677], ["Te", "9b", 0.1727, 0.8273, 0.2496], ["S", "3a", 0, 0, 0.9538]], "relaxed_in": "r²SCAN", "starting_structure": "a calculated one, made by putting other elements into a structure from the Materials Project or the Crystallography Open Database and relaxing it with the learned potential PET-OMat"}, "ground_state": {"method": "r²SCAN", "program": "our DFT code", "energy_above_hull_meV_per_atom": 3, "magnetic_order": "none"}, "notes_on_the_results": {"notes": ["VASP then ran DD-RSH-CAM on two of the defect's structures and on the perfect cell, with the atoms held. Those are the states that were stable in r²SCAN or might become so, and the hybrid hasn't tested any other charge. The valence-band top is the perfect cell's highest level, moved by r²SCAN's step from its k-point to the true top, and the gap of 1.1 eV is DD-RSH-CAM's by our DFT code. These values leave out spin–orbit coupling, which narrows the ground state's gap by 0.04 eV. DD-RSH-CAM's share of exact exchange falls from 100% at short range to 11% at long range, which is the inverse of the crystal's electronic permittivity, and is half way between at 0.4 Å. Where a band edge is made of d levels whose shell isn't full, DD-RSH-CAM's gap can be far too wide: by 1 to 3 eV in the monoxides from MnO to NiO (Liu et al., 2020, J. Phys.: Condens. Matter 32, 015502). In our tests it is 0.7 eV too wide in TiO₂, whose shell is empty, and in LiCoO₂, whose cobalt has no moment, it is 6.5 eV where HSE06 gives 4.2. In our tests DD-RSH-CAM gives Cu₂O its measured gap, but makes those of CuCl, CuBr and CuI 0.5 to 0.8 eV too wide.", "The study in r²SCAN has these doubts. A separate search, for the crystal's doping limits, found this defect lower, with a formation energy at the valence-band top of 3.72 eV at a charge of −1. So which charges are stable isn't settled, nor is any level or energy that this undercuts. The hybrid ran only on its structures, so a level beside a charge of −1 isn't settled here either.", "As the Fermi level rises through the gap, the defect's charge seems to go from +1 to 0. (+1/0) isn't settled: at a charge of 0, a further electron may well be held like the one before it, but this method can't show by how much. It isn't known whether the defect can turn negative.", "Counting from the valence-band top, the study from r²SCAN's energies, in HSE06's gap of 1.0 eV, has (+1/0) at 0.48 eV. That puts (+1/0) 0.56 eV below HSE06's conduction-band bottom.", "At a charge of +1, with one unpaired electron and 60% of the atoms' spin on six V, its nearest V (at first 2.20 Å away) moves about 0.15 Å outwards, and its 3 nearest Cu (at first 2.28 Å away) move about 0.45 Å outwards.", "At a charge of +1, DD-RSH-CAM leaves a force of 0.9 eV/Å, net of any in the perfect cell, on an atom, so that state might gain up to some tenths of an eV by relaxing.", "At a charge of +1 the host's own atoms have taken moments in the hybrid, which the runs without spin lack. That can make it far too stable, so these levels and energies can't be trusted.", "These further numbers aren't settled. By DD-RSH-CAM's own states, at +1 and 0, (+1/0) lies 0.71 eV inside the conduction band."]}, "run_times": {"this_property": ["Our DFT code, r²SCAN DFPT permittivity and Born charges with their ground state (8 atoms, 112 k-points, 250-point k-mesh for the density and further k-points of its own for the field's response): 33 s on 16 vCPUs (AMD EPYC).", "Our DFT code, RPA@r²SCAN dielectric matrix at one q-point with its ground state (8 atoms, 4 k-points, 805 empty bands, 150 eV screening cutoff): 15 s on 16 vCPUs (Intel Xeon).", "Our DFT code, DD-RSH-CAM single point (8 atoms, 108 k-points): 1.7 min on 16 vCPUs (Intel Xeon).", "Our DFT code, DD-RSH-CAM's screened stand-in single point with band energies (8 atoms, 108 k-points, bands at 5 k-points): 2.1 min on 16 vCPUs (Intel Xeon).", "Our DFT code, HSE06 single point with band energies (8 atoms, 108 k-points, bands at 5 k-points): 1.9 min on 16 vCPUs (Intel Xeon).", "Our DFT code, HSE06 single point (8 atoms, 108 k-points): 52 s on 16 vCPUs (Intel Xeon).", "Our DFT code, r²SCAN single point with band energies (8 atoms, 108 k-points, bands at 4 k-points): 13 s on 4 vCPUs (Intel Xeon).", "Our DFT code, r²SCAN DFPT Γ-point phonons, permittivity and Born charges with their ground state (8 atoms, 112 k-points, 250-point k-mesh for the density and further k-points of its own for the field's response): 66 s on 16 vCPUs (AMD EPYC).", "pydefect, finite-size charge corrections, 8 runs: 2 to 4 s each on 4 vCPUs, summing to 21 s.", "Its runs, timed or not, include those on the perfect crystal, and the semilocal search for the defect's structures."]}}